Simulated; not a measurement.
{"formula": "K2Mg2(SO4)3", "space_group": "P2_13", "property": "relaxed structure and formation energy", "method": {"name": "r²SCAN", "program": "dft", "known_error": "On oxides and halides in our tests, it missed measured formation enthalpies by 0.07 eV per atom and volumes by 1% on average. Its competing phases and elements may have used any of our builds. Put on one zero, their energies agreed within 0.13 meV per atom in nine of ten, but about one magnetic run in fifty ended in another state."}, "notes": ["A learned potential took the relaxation's first steps, and DFT finished it. No distortion of lower symmetry was looked for, except any that an order of spins or orbitals brings, so the crystal may be unstable against one.", "The hull is built from a list of measured and predicted phases of these elements, in the same method. Most of those were relaxed by a learned potential and then loosely by DFT, which in a few left the potential's cell as it was.", "A label such as K1 counts that element's sites, in the structure's order.", "The formation energy is relative to bcc K, hcp Mg, orthorhombic S₈ and O₂ molecules.", "Our list of phases has no other structure of this formula, so none was compared.", "The gap in r²SCAN is typically 20 to 30% too narrow, by our tests."], "structure": {"cell": {"a": 9.926}, "sites": [["K", "4a", 0.0671, 0.0671, 0.0671], ["K", "4a", 0.2985, 0.2985, 0.2985], ["Mg", "4a", 0.5851, 0.5851, 0.5851], ["Mg", "4a", 0.8486, 0.8486, 0.8486], ["S", "12b", 0.0342, 0.7312, 0.1264], ["O", "12b", -0.0011, 0.0893, 0.3489], ["O", "12b", 0.013, 0.8068, 0.2529], ["O", "12b", 0.0242, 0.9443, 0.7909], ["O", "12b", 0.08, 0.1753, 0.7445]], "relaxed_in": "r²SCAN", "before_relaxation": {"source": "a measured one from the Crystallography Open Database", "space_group": "P2_13", "cell": {"a": 9.919}, "sites": [["K", "4a", 0.0667, 0.0667, 0.0667], ["K", "4a", 0.2982, 0.2982, 0.2982], ["Mg", "4a", 0.5851, 0.5851, 0.5851], ["Mg", "4a", 0.849, 0.849, 0.849], ["S", "12b", 0.034, 0.7322, 0.1256], ["O", "12b", 0.0033, 0.0925, 0.3481], ["O", "12b", 0.015, 0.809, 0.2501], ["O", "12b", 0.0235, 0.9458, 0.7922], ["O", "12b", 0.0796, 0.1744, 0.7411]]}}, "values": {"formation_energy_eV_per_atom": -2.123, "energy_above_hull_meV_per_atom": 0, "cohesive_energy_eV_per_atom": 4.65, "band_gap_eV": 6.54, "gap_is_direct": false, "least_direct_gap_eV": 6.56, "density_g_per_cm3": 2.82, "volume_Å3_per_atom": 12.87, "magnetic_order": "none", "dimensions_of_bonding": 3, "is_polar": false, "nearest_neighbours_Å": {"S–O": 1.47, "Mg–O": 2.04, "K–O": 2.84}, "neighbours": {"K1": "15 O at 2.89 to 3.38 Å", "K2": "9 O (3 at 2.84, 3 at 2.98 and 3 at 3.14 Å) [3 more O at 3.51 Å]", "Mg1 and Mg2": "6 O at 2.04 to 2.08 Å [MgO₆ octahedron, angles 82 to 94°]", "S": "4 O (1 at 1.47 and 3 at 1.48 Å)", "O1": "1 S at 1.47 Å, 1 Mg at 2.04 Å and 1 K at 2.89 Å", "O2": "1 S at 1.48 Å, 1 Mg at 2.06 Å and 3 K (1 at 3.08, 1 at 3.14 and 1 at 3.22 Å)", "O3": "1 S at 1.48 Å, 1 Mg at 2.07 Å and 2 K at 2.98 and 3.03 Å", "O4": "1 S at 1.48 Å, 1 Mg at 2.08 Å and 2 K at 2.84 and 3.38 Å"}, "shortest_distances_of_other_pairs_Å": {"K–S": 3.4, "K–Mg": 3.76, "K–K": 3.98}, "lowest_mixture_of_other_formulas": [{"formula": "MgSO4", "space_group": "Cmcm", "share_of_atoms": 0.632, "formation_energy_eV_per_atom": -2.123, "structure_is_from": "the Materials Project"}, {"formula": "K2SO4", "space_group": "Pnma", "share_of_atoms": 0.368, "formation_energy_eV_per_atom": -2.047, "structure_is_from": "the Materials Project"}], "energy_above_that_mixture_meV_per_atom": -28}, "measured": ["Measured at an unlisted temperature: a = 9.919 Å (Neues Jahrbuch für Mineralogie, Monatshefte, page 182, 1979; COD 9014730). The relaxed volume is 0.2% larger. In the measured cell, the relaxed fractional coordinates put every atom within 0.06 Å of its measured place.", "The measured refractive index is 1.535, on a sample made by melting (Swanson et al., NBS Monograph 25, Section 6, 1968).", "Measured: density 2.83 g/cm³ (langbeinite, specific gravity).", "Measured: density 2.829 g/cm³ (langbeinite).", "Measured: density 2.83 g/cm³ (langbeinite, 298 K).", "Measured: volume 12.84 Å³/atom (diffraction)."], "notes_on_the_results": {"notes": ["Through its 6 O, each Mg shares corners with 6 S. Through its 4 O, S shares corners with 4 Mg. That count leaves out K.", "The relaxed crystal is itself among the listed phases, one from the Materials Project, and the Materials Project or the COD lists a sample in its space group.", "No moments survive from a start with parallel spins.", "The band gap is indirect, from a point near k = (0.22, 0, 0) to Γ. At their nearest, the two edges' k-points lie 0.14 Å⁻¹ apart. The least direct gap lies at Γ. Here k is in the reciprocal axes of the conventional cell."]}, "run_times": {"relaxation_and_ground_state": ["The learned potential PET-MAD, first guess at the structure, which DFT may not use (76 atoms): 15 s on 4 vCPUs (AMD EPYC).", "r²SCAN single point, 2 runs (76 atoms): 16 s (54 k-points) and 19 s (3×3×3 k-mesh, spin-polarised) on 16 vCPUs (AMD EPYC).", "r²SCAN relaxation (76 atoms, 3×3×3 k-mesh, 6 steps): 22 s on 16 vCPUs (AMD EPYC).", "r²SCAN single point with band energies, 2 runs (76 atoms, 3×3×3 k-mesh): 30 s (bands at 16 k-points) and 55 s (bands at 19 k-points) on 16 vCPUs.", "Together these used 39 vCPU-minutes."]}}